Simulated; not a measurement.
{"material": "amorphous SiO₂/largely crystalline HfO₂ with an oxide layer of 50% Lu and 50% Mg", "family": "dipole layers between amorphous silica and largely crystalline hafnia", "design": {"dopant": "Mg", "codopant": "Lu", "share": 50}, "added_cations_1e14_per_cm2": {"Lu": 3.63, "Mg": 3.63}, "method": "Learned potentials made this structure. NEP89 quenched the two films, and PET-MAD relaxed them, and then, with every mass set to 25 u, melted the middle of the stack at 5000 K, held it at 3200 K for 4.5 ps, cooled it to 1400 K in 9 ps and then to 100 K, and relaxed it. r²SCAN at 500 eV (PAW, Γ point, dipole correction) then relaxed it for up to 12 steps, towards 0.12 eV/Å. Atoms tagged 0 stayed where the potentials put them, and those tagged 2 moved as one body. The undoped stacks' and crystalline oxides' values were calculated beforehand in the DFT code, with the same PAW files. A threshold shift is the vacuum step of a blank, which is the same stack with a layer of HfO₂, less this stack's.", "check_against_measurements": "This method missed its check: for six elements, differences between mean shifts were 0.32 V off, where 0.25 was allowed and predicting no change gives 0.44. That supports a large change's direction, and not its size. The other quantities are unchecked. No measured shift was compared for Lu.", "limits": "There is no silicon channel, gate metal or fixed charge, and the layer was put at the interface by hand. The potentials have no explicit long-range electrostatics. PET-MAD's energies favour large dipoles more than r²SCAN's do, so it probably exaggerates differences between layers. The slab's free faces can set its gap. The melt's height is fixed by an assumed volume for each oxide, which the added thickness mostly repeats.", "note": "This is one small glass. Its step scatters from glass to glass by 0.6 to 1.2 V, depending on the layer, so only the mean of many is a prediction. A state's shares are as the DFT code divides it among the atoms, and another division would give other shares.", "zero_of_the_shifts": "The blank only adds HfO₂ to HfO₂, which should shift nothing, yet its vacuum step lies 0.26 ± 0.05 V from that of the stack with no layer, for an unknown cause. So the zero of these shifts is unsure by about that much, and those from the blank were mostly more negative than the measured ones.", "threshold_shift_of_all_cells_V": {"mean": -0.289, "standard_error": 0.077, "cells": 128, "mean_from_the_stack_with_no_layer": -0.025}, "r2SCAN": {"vacuum_step_hafnia_less_silica_eV": 0.657, "slab_gap_eV": 3.189, "highest_filled_state_shares": {"Si": 0.0, "O": 0.96, "Hf": 0.04, "Lu": 0.0, "Mg": 0.0}, "lowest_empty_state_shares": {"Si": 0.29, "O": 0.63, "Hf": 0.0, "Lu": 0.05, "Mg": 0.03}, "threshold_shift_V": -2.283, "largest_force_left_eV_per_angstrom": 0.394, "dopants": {"Lu": {"effective_coordination_number": 4.95, "oxygen_bond_angstrom": 2.202, "share_of_its_oxygens_on_Si": 0.52, "share_of_its_oxygens_on_Hf": 0.62}, "Mg": {"effective_coordination_number": 3.84, "oxygen_bond_angstrom": 1.998, "share_of_its_oxygens_on_Si": 0.73, "share_of_its_oxygens_on_Hf": 0.4}}, "Si_O_Si_bridges": 38, "oxygens_on_one_Si": 19, "O_O_bonds": 0}, "structure_from_the_learned_potentials": {"cell_angstrom": [10.5, 10.5, 29.0], "elements": "Si Si O O Si O O Si O Si Si Si O O O O Si Si O O O O Si O O O O O Si O Si O O O O O Si O Si O Si O O O O O O O O O Si O Si Si Si Si O Si O O O O O Si Si O O O O O O Si O O O O O O Hf O O O O O Hf O O Hf O Hf O O Hf O O O Hf Hf O Hf Hf O O Hf O O O O Hf Hf O Hf Hf Hf O O O O Hf O O O O O O O Hf O Hf Hf O O Hf O O O O Hf Hf Hf O Hf O O Lu Mg O O Mg O O Lu O O O Mg Lu Lu O O O Mg", "tags": "100111101110010111010010101001011010100111000111111010001110000100111010112212212112222221111121121222211212222121211112221111112122212121211122111111111111111111", "positions_angstrom": [[8.752, 6.019, 14.478], [10.06, 7.42, 6.514], [2.42, 7.739, 7.652], [3.495, 8.093, 10.06], [8.274, 2.944, 14.583], [0.672, 3.534, 9.636], [5.731, 7.053, 14.739], [6.4, 3.985, 7.06], [5.519, 1.954, 13.087], [2.5, 0.628, 12.395], [6.83, 1.093, 12.768], [7.18, 6.887, 6.207], [9.618, 8.591, 7.566], [4.795, 3.682, 18.072], [2.889, 2.609, 8.576], [0.625, 9.371, 9.989], [0.552, 4.156, 11.126], [7.871, 4.342, 9.765], [6.654, 5.325, 6.118], [10.029, 5.418, 11.001], [2.307, 5.9, 5.856], [6.117, 7.909, 5.477], [4.163, 6.759, 14.775], [0.992, 3.598, 7.05], [4.288, 4.472, 10.124], [8.722, 7.001, 5.648], [9.139, 7.939, 10.98], [6.251, 1.048, 8.624], [8.091, 9.01, 7.93], [10.32, 5.742, 14.736], [3.432, 8.661, 8.502], [1.963, 0.891, 10.868], [9.778, 2.657, 15.037], [0.709, 1.144, 8.498], [8.502, 3.113, 10.401], [4.889, 4.062, 7.63], [8.83, 6.427, 11.375], [2.571, 5.163, 8.331], [4.986, 8.916, 6.102], [0.807, 8.101, 12.354], [1.53, 0.101, 9.477], [8.093, 2.152, 13.134], [0.806, 8.001, 5.61], [0.138, 6.085, 7.274], [6.625, 2.439, 6.479], [5.425, 9.727, 10.373], [7.148, 1.004, 11.145], [8.384, 6.352, 12.922], [0.169, 2.998, 12.193], [7.608, 5.756, 10.454], [4.411, 8.873, 11.277], [2.778, 10.134, 8.495], [10.338, 9.013, 11.415], [1.266, 2.675, 8.385], [3.678, 4.028, 8.696], [6.469, 0.862, 6.999], [4.896, 7.594, 12.068], [4.31, 2.071, 14.165], [8.357, 7.418, 15.261], [7.447, 4.266, 8.259], [7.717, 10.283, 6.943], [4.834, 8.659, 7.708], [3.55, 8.438, 5.415], [6.662, 0.108, 9.887], [1.484, 5.181, 7.105], [7.299, 7.582, 7.693], [1.858, 4.808, 11.838], [7.848, 9.615, 9.406], [7.934, 4.58, 14.781], [5.354, 0.035, 6.074], [3.631, 9.965, 12.19], [2.321, 7.546, 6.037], [2.742, 9.894, 17.561], [8.087, 0.699, 19.952], [3.632, 4.27, 23.534], [6.077, 7.764, 23.581], [8.816, 10.374, 15.592], [6.397, 6.012, 21.769], [7.514, 0.764, 22.049], [6.896, 6.094, 17.682], [3.676, 6.009, 21.573], [10.32, 2.308, 18.341], [4.748, 0.722, 19.259], [8.931, 9.512, 21.572], [7.514, 4.263, 22.055], [8.885, 7.764, 23.53], [3.631, 0.765, 23.524], [2.265, 7.761, 22.051], [6.072, 0.76, 23.574], [1.637, 5.88, 19.364], [7.824, 7.715, 19.966], [6.005, 9.33, 16.025], [8.816, 9.4, 19.49], [4.887, 8.217, 18.575], [8.878, 0.766, 23.526], [3.307, 5.944, 13.664], [3.659, 9.517, 19.377], [10.179, 6.012, 23.158], [2.274, 7.792, 19.873], [2.265, 4.263, 22.055], [4.93, 9.51, 23.153], [6.396, 2.514, 21.767], [1.151, 9.513, 21.771], [8.559, 2.591, 19.272], [1.794, 5.318, 17.459], [6.076, 4.259, 23.585], [3.234, 8.115, 14.925], [8.924, 2.517, 21.573], [4.928, 6.01, 23.161], [2.262, 0.764, 22.054], [3.675, 2.52, 21.575], [8.515, 5.932, 19.129], [7.517, 7.762, 22.055], [3.795, 2.457, 19.398], [1.146, 6.011, 21.764], [4.202, 6.073, 16.31], [4.486, 3.367, 15.108], [9.596, 7.284, 17.987], [1.211, 0.873, 18.093], [8.883, 4.27, 23.531], [3.678, 9.51, 21.569], [1.145, 2.512, 21.764], [8.653, 4.212, 17.622], [10.345, 5.15, 19.402], [10.379, 9.822, 18.288], [2.543, 2.501, 17.77], [2.53, 9.988, 15.548], [7.807, 9.391, 17.761], [10.178, 9.511, 23.16], [3.27, 4.12, 16.631], [0.827, 7.76, 23.581], [0.821, 0.764, 23.582], [4.927, 2.512, 23.16], [2.549, 4.227, 19.96], [0.826, 4.26, 23.581], [7.584, 4.229, 19.94], [3.634, 7.763, 23.523], [9.569, 8.645, 16.582], [10.176, 2.513, 23.158], [5.747, 7.516, 17.018], [7.199, 1.956, 17.926], [7.148, 0.392, 16.544], [6.401, 9.511, 21.761], [8.924, 6.014, 21.572], [0.124, 3.939, 16.793], [1.61, 3.52, 13.486], [1.569, 0.142, 13.618], [7.1, 2.265, 15.464], [6.829, 8.552, 14.31], [4.015, 0.751, 15.04], [6.878, 10.183, 13.417], [1.334, 7.161, 14.087], [9.788, 10.391, 12.043], [1.087, 0.778, 16.098], [2.266, 0.787, 19.877], [9.288, 1.723, 11.535], [6.646, 3.913, 16.988], [3.621, 5.947, 11.411], [0.734, 8.649, 15.488], [3.042, 2.112, 13.016], [1.798, 3.749, 15.358], [10.334, 0.7, 14.558]]}, "structure_after_r2SCAN": {"cell_angstrom": [10.5, 10.5, 29.0], "elements": "Si Si O O Si O O Si O Si Si Si O O O O Si Si O O O O Si O O O O O Si O Si O O O O O Si O Si O Si O O O O O O O O O Si O Si Si Si Si O Si O O O O O Si Si O O O O O O Si O O O O O O Hf O O O O O Hf O O Hf O Hf O O Hf O O O Hf Hf O Hf Hf O O Hf O O O O Hf Hf O Hf Hf Hf O O O O Hf O O O O O O O Hf O Hf Hf O O Hf O O O O Hf Hf Hf O Hf O O Lu Mg O O Mg O O Lu O O O Mg Lu Lu O O O Mg", "tags": "100111101110010111010010101001011010100111000111111010001110000100111010112212212112222221111121121222211212222121211112221111112122212121211122111111111111111111", "positions_angstrom": [[8.716, 5.673, 14.33], [10.06, 7.42, 6.514], [2.42, 7.739, 7.652], [3.543, 8.021, 10.038], [8.322, 2.608, 14.532], [0.625, 3.56, 9.58], [5.7, 6.581, 14.789], [6.4, 3.985, 7.06], [5.474, 1.653, 13.019], [2.448, 0.47, 12.358], [6.84, 0.873, 12.72], [7.18, 6.887, 6.207], [9.618, 8.591, 7.566], [4.671, 3.029, 18.023], [2.889, 2.609, 8.576], [0.582, 9.294, 9.871], [0.469, 4.152, 11.081], [7.83, 4.282, 9.787], [6.654, 5.325, 6.118], [9.834, 5.317, 10.959], [2.307, 5.9, 5.856], [6.117, 7.909, 5.477], [4.12, 6.26, 14.816], [0.992, 3.598, 7.05], [4.302, 4.395, 10.127], [8.722, 7.001, 5.648], [9.076, 7.847, 10.939], [6.251, 1.048, 8.624], [8.091, 9.01, 7.93], [10.297, 5.412, 14.194], [3.432, 8.661, 8.502], [1.906, 0.798, 10.846], [9.798, 2.234, 14.994], [0.709, 1.144, 8.498], [8.436, 3.009, 10.362], [4.889, 4.062, 7.63], [8.676, 6.368, 11.376], [2.571, 5.163, 8.331], [4.986, 8.916, 6.102], [0.867, 7.932, 12.134], [1.488, 0.054, 9.449], [8.115, 1.896, 13.056], [0.806, 8.001, 5.61], [0.138, 6.085, 7.274], [6.625, 2.439, 6.479], [5.422, 9.66, 10.263], [7.145, 0.915, 11.104], [8.146, 6.315, 12.899], [0.154, 2.937, 12.088], [7.458, 5.687, 10.454], [4.454, 8.829, 11.219], [2.778, 10.134, 8.495], [10.332, 8.884, 11.317], [1.266, 2.675, 8.385], [3.678, 4.028, 8.696], [6.469, 0.862, 6.999], [5.002, 7.621, 12.105], [4.273, 1.724, 14.114], [8.347, 6.828, 15.417], [7.447, 4.266, 8.259], [7.717, 10.283, 6.943], [4.834, 8.659, 7.708], [3.55, 8.438, 5.415], [6.66, 0.072, 9.851], [1.484, 5.181, 7.105], [7.299, 7.582, 7.693], [1.756, 4.897, 11.714], [7.865, 9.598, 9.396], [7.963, 4.214, 14.557], [5.354, 0.035, 6.074], [3.636, 9.882, 12.096], [2.321, 7.546, 6.037], [2.663, 9.287, 17.405], [7.927, -0.078, 19.766], [3.535, 3.516, 23.355], [5.98, 7.011, 23.402], [8.887, 9.854, 15.503], [6.3, 5.259, 21.59], [7.416, 0.011, 21.87], [6.831, 5.456, 17.511], [3.579, 5.256, 21.394], [10.176, 1.576, 18.331], [4.655, 0.044, 19.121], [8.833, 8.758, 21.394], [7.417, 3.51, 21.876], [8.787, 7.011, 23.351], [3.534, 0.012, 23.346], [2.168, 7.008, 21.872], [5.975, 0.006, 23.395], [1.568, 5.213, 19.296], [7.595, 6.977, 19.78], [5.909, 8.984, 15.661], [8.668, 8.602, 19.31], [4.908, 7.684, 18.218], [8.781, 0.013, 23.347], [3.418, 5.554, 13.508], [3.63, 8.818, 19.178], [10.081, 5.258, 22.979], [2.242, 7.109, 19.696], [2.168, 3.51, 21.876], [4.833, 8.757, 22.974], [6.298, 1.761, 21.588], [1.053, 8.759, 21.592], [8.383, 1.817, 19.147], [1.721, 4.768, 17.398], [5.979, 3.506, 23.406], [3.223, 7.655, 14.781], [8.827, 1.764, 21.394], [4.83, 5.257, 22.982], [2.165, 0.011, 21.875], [3.578, 1.767, 21.396], [8.411, 5.222, 18.925], [7.42, 7.008, 21.876], [3.675, 1.762, 19.265], [1.049, 5.258, 21.585], [3.987, 5.436, 16.185], [4.556, 2.912, 15.157], [9.482, 6.854, 18.045], [1.122, 0.218, 18.002], [8.785, 3.516, 23.352], [3.581, 8.756, 21.39], [1.048, 1.759, 21.585], [8.568, 3.54, 17.423], [10.266, 4.462, 19.112], [10.205, 9.268, 18.144], [2.344, 1.901, 17.685], [2.508, 9.515, 15.425], [7.626, 8.7, 17.495], [10.08, 8.758, 22.981], [3.198, 3.601, 16.605], [0.73, 7.007, 23.402], [0.724, 0.011, 23.404], [4.83, 1.759, 22.981], [2.424, 3.505, 19.81], [0.728, 3.507, 23.402], [7.476, 3.511, 19.744], [3.537, 7.01, 23.344], [9.613, 8.127, 16.456], [10.079, 1.76, 22.979], [6.185, 7.241, 16.872], [7.044, 1.283, 17.748], [7.15, -0.103, 16.253], [6.304, 8.758, 21.582], [8.827, 5.261, 21.394], [0.14, 3.215, 16.979], [1.494, 3.34, 13.481], [1.528, -0.152, 13.504], [7.134, 1.84, 15.322], [6.228, 8.188, 13.802], [3.92, 0.338, 14.867], [6.907, 9.917, 13.275], [1.347, 6.772, 13.777], [9.805, 10.261, 11.961], [1.019, 0.206, 16.002], [2.188, 0.049, 19.732], [9.29, 1.614, 11.474], [6.479, 3.339, 16.919], [3.624, 5.877, 11.377], [0.719, 8.107, 15.286], [2.984, 1.927, 12.996], [1.753, 3.241, 15.327], [10.305, 0.3, 14.464]]}, "run_times": ["melt and quench of 2 cells with the learned potential PET-MAD, 64 runs (162 atoms): 2,270 to 4,951 s each on 4 vCPUs (AMD EPYC, Intel Xeon).", "r²SCAN relaxation, 128 runs (162 atoms): 87 to 965 s each on 16 vCPUs (AMD EPYC, Intel Xeon).", "HSE06 single point, 4 runs (162 atoms): 624 to 1,263 s each on 16 vCPUs (AMD EPYC, Intel Xeon)."]}